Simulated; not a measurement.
{"reaction": "[Ga(C₆H₄O₂)(H₂O)₄]⁺ + C₆H₄O₂²⁻ ⇌ [Ga(C₆H₄O₂)₂(H₂O)]⁻ + 3 H₂O", "what": "Binding of C₆H₄O₂²⁻, to give Ga(III) with 2 × catecholate, at a net charge of −1", "ligand": {"name": "catecholate", "as_a_neutral_molecule": "C₆H₆O₂", "SMILES_without_its_movable_protons,_and_with_its_donors_numbered": "[O-:1]c1ccccc1[O-:2]"}, "about": "An equilibrium in water at 25 °C and infinite dilution, of the sort that decides what wet etches, cleans and polishes dissolve and keep in solution. A complex here has one central atom, and is given in its lowest form found, with whatever number of bound waters that has. Ions and ligands are crossed to fill series, so many of these species would really precipitate, polymerise or react further, or form too slowly to be seen, and none of that is considered.", "series": ["Binding of C₆H₄O₂²⁻, to give M(III) with 2 × catecholate, at a net charge of −1", "Binding of L, with a charge of −2, to give Ga(III) with 2 × L, at a net charge of −1", "Binding of C₆H₄O₂²⁻, to give Ga(III) with n × catecholate, at a net charge of +3 − 2n"], "method": {"solvent": "There are two models of the water, both inside a continuum. The fuller one gives each solute 12 explicit outer waters, beyond any that are bound to its centre. The other has no outer waters. The continuum has no hydrogen bonds, and hydrates small or highly charged ions too weakly, so without outer waters a reaction that neutralises charge is often too favourable by many powers of ten.", "structures": "The learned potential OrbMol-v2, with a cheap continuum and corrections from DFT, searched the number of bound waters, the donors, the protons' places, the shape and the conformation. The lowest forms were then relaxed in B3LYP-D4 by PySCF, in C-PCM water with SMD's radii, with def2-SVP on H to F, def2-TZVP on heavier atoms (less the main groups' f functions), and diffuse functions on N, chalcogens and halogens. They were ranked by their free energy in ωB97M-V, the main method, less 8 kJ/mol for each bound water, which is our estimate of its gain from outer waters. The lowest was given outer waters, as were any close second and any likely form with one or two more bound waters, which may last only among outer ones. The lowest of those was then taken, by that method and the potential's vibrations, or by DFT's own where those were in doubt. It's used in every method. The model with no outer waters uses the form from which that cluster was begun, which needn't be its own lowest. Except under its clusters, a species is described below as it is with no outer waters.", "outer_waters": "The learned potential searched about 250 arrangements of the outer waters on that form, and B3LYP-D4 relaxed the whole of the likeliest cluster in which the solute keeps its protons and ligands. Its vibrations are from one-sided differences of DFT's forces, less the potential's estimate of their anharmonic error. A solute X has the chemical potential of X(H₂O)₁₂, less that of (H₂O)₁₂ at a twelfth of the liquid's concentration. One minimum so stands for the liquid's many arrangements. Bound waters may come off as it relaxes, which leaves more than 12 outer ones, and those further ones are subtracted at water's own chemical potential. The solute's conformation isn't searched again among the waters, so it may keep an inner hydrogen bond that they would really open. A free ligand, or an ion with only water's ligands, usually has the mean of two or three independent searches. Any CCSD(T) value with outer waters is ωB97M-V's, plus what CCSD(T) changes in the reaction without them, in which each proton is for this counted as H₃O⁺ less H₂O. There is none if a species has another form among the waters.", "free_energies": "All methods share the terms for nuclear motion: a rigid rotor with B3LYP-D4's unscaled harmonic vibrations, from differences of its forces, with Grimme's free-rotor entropy for modes under about 100 cm⁻¹. Small imaginary wavenumbers, which waters' nearly free turns often give, count as real. The terms include the spin's multiplicity and the symmetry number, which for a complex and its clusters is that of its donors on the nearest ideal polyhedron, halved if it's chiral and its ligand isn't. A linear complex has the whole molecule's, if that is larger. Other forms, conformers and orbital degeneracy aren't counted. Solutes are at 1 mol/L, and water is the pure liquid.", "energies": "Final energies are single points by PySCF, in the def2-TZVPD basis with density fitting, in SMD's continuum of water at 25 °C, with SMD18's radii for Br and I and at least 2 Å for each metal. Elements past Kr have def2's scalar-relativistic core potentials, and there is no other relativity, no spin–orbit coupling and no counterpoise correction. The second continuum is C-PCM, with 1.2 times the van der Waals radii (1.32 Å for H, and at least 2.4 Å for metals) and no surface tensions. The values in a vacuum are on the same structures. There most ions with two or more negative charges don't bind their last electrons, which only the basis holds in.", "water": "With outer waters, a water molecule's chemical potential is the step from (H₂O)₁₂ to (H₂O)₁₃, by the means of about 16 searches of each. Without them, it's that of one molecule in the continuum, at 55.34 mol/L.", "properties": "Charges, spins and Wiberg's bond orders are of ωB97M-V's orbitals in SMD, in intrinsic atomic orbitals that are built on the free atoms' Hartree–Fock orbitals. The frontier levels are that calculation's too, where the lowest empty one is often a diffuse state, and the dipole is about the centre of mass.", "tests": "Of 464 species that were searched again with twice the starts, 13 came out over 14 kJ/mol lower with outer waters, which is 2.5 powers of ten in a constant, and 13 as much higher. The largest fall was 25 kJ/mol. Of 925 searches of outer waters on ions that had several, 1 ended over 25 kJ/mol above their middle one, or the lower of two. Such a stray is left out, but wouldn't be noticed in a complex with a ligand, which nearly always has only one. In 189 reactions with no outer waters, ωB97M-V/def2-QZVPPD was 2.9 kJ/mol from the main method on average (4.2% of their free energies' mean size). In 189 reactions with no outer waters, ωB97M-V by Psi4 was 0.9 kJ/mol from the main method on average (1.3% of their free energies' mean size).", "runs": "The runs below include those on rival forms, whose warnings needn't apply to the forms that are used."}, "results": [{"model": "with 12 outer waters", "equation": "[Ga(C₆H₄O₂)(H₂O)₄]⁺ + C₆H₄O₂²⁻ ⇌ [Ga(C₆H₄O₂)₂(H₂O)]⁻ + 3 H₂O", "known_error": "Against 553 binding constants that were measured, or follow from measured constants, ωB97M-V's values with 12 outer waters were 2.5 powers of ten off on average (50% of their mean size), with a mean error of +1.8. The other methods' average misses were: PBE0-D3(BJ) 3.3, r²SCAN-D4 2.9, CCSD(T) 2.5 (on 131). Between like-charged cases that differ only in the ion or the ligand, the 2741 changes were off by 67% of their measured mean size, and 92% of the 1754 of a power of ten or more had the right sign. Within one oxidation state, the 2708 changes were off by 67% of their measured mean size, and 92% of the 1736 of a power of ten or more had the right sign. The check of ωB97M-V, whose marks were 2 powers of ten, 50% and 85%, was missed. For the 172 with a ligand that we class, like this one, as binding by two donors, the mean error was +2.3, with a standard deviation of 1.8. For the 7 with this case's charges, the mean error was +0.3, with a standard deviation of 2.8. For the 7 with this ion, the mean error was +3.3, with a standard deviation of 3.2. For the 9 with this ligand, the mean error was +2.7, with a standard deviation of 2.2.", "scatter": "Independent searches of one solute's outer waters scatter by about 6 kJ/mol, which here is a standard deviation of about 1.5 in the value.", "log₁₀ K of binding": {"ωB97M-V": 18.0, "PBE0-D3(BJ)": 19.1, "r²SCAN-D4": 15.0}, "agreement": "The 3 methods agree in sign, and span 4.1, or 23% of ωB97M-V's value. They share the structures and the model of the water, whose errors aren't in that spread."}, {"model": "with no outer waters", "equation": "[Ga(C₆H₄O₂)(H₂O)₄]⁺ + C₆H₄O₂²⁻ ⇌ [Ga(C₆H₄O₂)₂(H₂O)]⁻ + 3 H₂O", "known_error": "Against 553 binding constants that were measured, or follow from measured constants, ωB97M-V's values with no outer waters were 9.3 powers of ten off on average (185% of their mean size), with a mean error of +9.3. The other methods' average misses were: PBE0-D3(BJ) 10.0, r²SCAN-D4 10.1, LC-ωPBE-D3(BJ) 10.4, CCSD(T) 9.1 (on 188). Between like-charged cases that differ only in the ion or the ligand, the 2741 changes were off by 121% of their measured mean size, and 93% of the 1754 of a power of ten or more had the right sign. Within one oxidation state, the 2708 changes were off by 120% of their measured mean size, and 93% of the 1736 of a power of ten or more had the right sign. The check of ωB97M-V, whose marks were 2 powers of ten, 50% and 85%, was missed. For the 172 with a ligand that we class, like this one, as binding by two donors, the mean error was +9.8, with a standard deviation of 4.6. For the 7 with this case's charges, the mean error was +9.1, with a standard deviation of 3.3. For the 7 with this ion, the mean error was +16.2, with a standard deviation of 8.6. For the 9 with this ligand, the mean error was +15.7, with a standard deviation of 6.3.", "log₁₀ K of binding": {"ωB97M-V": 34.8, "PBE0-D3(BJ)": 35.1, "r²SCAN-D4": 33.4, "LC-ωPBE-D3(BJ)": 36.6}, "agreement": "The 4 methods agree in sign, and span 3.2, or 9% of ωB97M-V's value. They share the structures and the model of the water, whose errors aren't in that spread.", "in_another_continuum": {"ωB97M-V in C-PCM": 46.3}}], "free_energy's_parts_kJ_per_mol": {"ωB97M-V energy in a vacuum": -1151.0, "ωB97M-V SMD solvation": 993.4, "B3LYP-D4 nuclear motion, with spin and symmetry": -41.1, "total with no outer waters": -198.7, "ωB97M-V change to the model with outer waters": 96.0, "total with 12 outer waters": -102.7}, "species": [{"species": "[Ga(C₆H₄O₂)(H₂O)₄]⁺", "spin": "singlet", "coordination_number": 6, "shape": "octahedral", "opposite_each_other": ["H₂O and H₂O", "H₂O and phenolic O of C₆H₄O₂", "H₂O and phenolic O of C₆H₄O₂"], "bonds_to_the_centre": [{"donor": "phenolic O of C₆H₄O₂", "B3LYP-D4_lengths_Å": [1.907, 1.909], "ωB97M-V_bond_orders": [0.54, 0.54]}, {"donor": "H₂O", "B3LYP-D4_lengths_Å": [2.03, 2.046, 2.07, 2.09], "ωB97M-V_bond_orders": [0.37, 0.36, 0.34, 0.33]}], "ωB97M-V_charges_e": {"Ga": 1.34, "C₆H₄O₂": -1.24, "H₂O, on average": 0.23}, "most_positive_proton": {"on": "O", "ωB97M-V_charge_e": 0.451, "B3LYP-D4_bond_length_Å": 0.973}, "ωB97M-V_levels_eV": {"highest filled": -7.664, "lowest empty": 0.34}, "ωB97M-V_dipole_D": 18.94, "ωB97M-V_SMD_solvation_energy_kJ_per_mol": -425.0, "B3LYP-D4_zero_point_energy_kJ_per_mol": 492.6, "symmetry_number": 2, "searched": {"relaxations by the learned potential": 528, "constitutions ranked by DFT": 47, "forms that DFT began to relax": 13}, "other_forms": [{"form": "[Ga(C₆H₅O₂)(OH)(H₂O)₄]⁺", "spin": "singlet", "shape": "octahedral", "donors": {"phenolic O of C₆H₅O₂": 1, "H₂O": 4, "OH": 1}, "the_ligands'_movable_protons_are_on": {"phenolic O": 1}, "free_energy_above_it_with_no_outer_waters_kJ_per_mol": {"ωB97M-V": 29.8, "PBE0-D3(BJ)": 32.5, "r²SCAN-D4": 31.7, "LC-ωPBE-D3(BJ)": 34.8}}], "its_clusters_with_outer_waters": [{"hydrogen_bonds_given_to_the_outer_waters": 8, "hydrogen_bonds_taken_from_them": 6, "ωB97M-V_charge_on_them_e": 0.36, "B3LYP-D4_bonds_to_the_centre_Å": {"phenolic O of C₆H₄O₂": [1.955, 1.962], "H₂O": [1.989, 2.026, 2.038, 2.053]}, "ωB97M-V_chemical_potential_less_that_with_no_outer_waters_kJ_per_mol": -57.9}]}, {"species": "C₆H₄O₂²⁻", "spin": "singlet", "ωB97M-V_most_negative_donor's_charge_e": -0.92, "ωB97M-V_levels_eV": {"highest filled": -6.271, "lowest empty": 1.374}, "ωB97M-V_dipole_D": 12.17, "ωB97M-V_SMD_solvation_energy_kJ_per_mol": -926.7, "B3LYP-D4_zero_point_energy_kJ_per_mol": 218.0, "symmetry_number": 2, "searched": {"relaxations by the learned potential": 132, "constitutions ranked by DFT": 1, "forms that DFT began to relax": 3}, "its_clusters_with_outer_waters": [{"hydrogen_bonds_given_to_the_outer_waters": 0, "hydrogen_bonds_taken_from_them": 6, "ωB97M-V_charge_on_them_e": -0.68, "ωB97M-V_chemical_potential_less_that_with_no_outer_waters_kJ_per_mol": -67.7}, {"hydrogen_bonds_given_to_the_outer_waters": 0, "hydrogen_bonds_taken_from_them": 6, "ωB97M-V_charge_on_them_e": -0.68, "ωB97M-V_chemical_potential_less_that_with_no_outer_waters_kJ_per_mol": -67.4}, {"hydrogen_bonds_given_to_the_outer_waters": 0, "hydrogen_bonds_taken_from_them": 6, "ωB97M-V_charge_on_them_e": -0.65, "ωB97M-V_chemical_potential_less_that_with_no_outer_waters_kJ_per_mol": -65.4}]}, {"species": "[Ga(C₆H₄O₂)₂(H₂O)]⁻", "spin": "singlet", "coordination_number": 5, "shape": "trigonal bipyramidal", "opposite_each_other": ["phenolic O of C₆H₄O₂ and phenolic O of C₆H₄O₂"], "bonds_to_the_centre": [{"donor": "phenolic O of C₆H₄O₂", "B3LYP-D4_lengths_Å": [1.91, 1.911, 1.938, 1.938], "ωB97M-V_bond_orders": [0.55, 0.55, 0.51, 0.51]}, {"donor": "H₂O", "B3LYP-D4_lengths_Å": [2.054], "ωB97M-V_bond_orders": [0.34]}], "ωB97M-V_charges_e": {"Ga": 1.32, "C₆H₄O₂, on average": -1.27, "H₂O": 0.22}, "most_positive_proton": {"on": "O", "ωB97M-V_charge_e": 0.447, "B3LYP-D4_bond_length_Å": 0.973}, "ωB97M-V_levels_eV": {"highest filled": -7.433, "lowest empty": 0.656}, "ωB97M-V_dipole_D": 6.94, "ωB97M-V_SMD_solvation_energy_kJ_per_mol": -265.9, "B3LYP-D4_zero_point_energy_kJ_per_mol": 521.8, "symmetry_number": 1.0, "searched": {"relaxations by the learned potential": 264, "constitutions ranked by DFT": 21, "forms that DFT began to relax": 9}, "other_forms": [{"form": "[Ga(C₆H₄O₂)₂(H₂O)₂]⁻", "spin": "singlet", "shape": "octahedral", "donors": {"phenolic O of C₆H₄O₂": 4, "H₂O": 2}, "free_energy_above_it_with_no_outer_waters_kJ_per_mol": {"ωB97M-V": 4.6, "PBE0-D3(BJ)": 10.0, "r²SCAN-D4": 1.9, "LC-ωPBE-D3(BJ)": 11.2}}, {"form": "[Ga(C₆H₄O₂)₂]⁻", "spin": "singlet", "shape": "tetrahedral", "donors": {"phenolic O of C₆H₄O₂": 4}, "free_energy_above_it_with_no_outer_waters_kJ_per_mol": {"ωB97M-V": 1.3, "PBE0-D3(BJ)": -0.6, "r²SCAN-D4": 8.3, "LC-ωPBE-D3(BJ)": -4.4}}], "B3LYP-D4_harmonic_wavenumbers_cm⁻¹": "24 44 56 66 119 142 165 174 212 220 223 252 315 325 327 333 341 446 469 471 534 557 558 564 584 585 632 639 645 652 655 757 757 763 763 805 814 869 870 871 879 943 944 984 985 1039 1039 1106 1107 1143 1143 1219 1230 1272 1283 1288 1291 1369 1369 1478 1479 1512 1516 1569 1621 1622 1632 1634 3165 3165 3172 3172 3180 3181 3190 3190 3724 3803", "B3LYP-D4_atoms_Å": "Ga 0.000 0.000 0.000; O 1.304 -0.825 1.126; C 0.756 -1.181 2.308; C 1.479 -1.768 3.349; C 0.832 -2.108 4.550; C -0.535 -1.860 4.705; C -1.271 -1.271 3.663; C -0.638 -0.929 2.464; O -1.270 -0.369 1.416; H 2.548 -1.956 3.215; H 1.404 -2.567 5.360; H -1.039 -2.125 5.639; H -2.341 -1.074 3.775; O 1.271 0.389 -1.411; C 0.689 0.217 -2.612; C 1.328 0.467 -3.830; C 0.647 0.251 -5.040; C -0.671 -0.212 -5.033; C -1.325 -0.465 -3.815; C -0.656 -0.253 -2.607; O -1.214 -0.471 -1.396; H 2.360 0.828 -3.825; H 1.156 0.449 -5.987; H -1.201 -0.379 -5.975; H -2.356 -0.827 -3.796; O -0.174 2.010 0.382; H -0.378 2.251 1.302; H 0.583 2.556 0.107", "forms_compared_with_outer_waters": {"about": "Each is from its own search, and as DFT left it. Their free energies are by ωB97M-V and the learned potential's vibrations, and are unsure by about 10 kJ/mol. ", "forms": [{"form": "[Ga(C₆H₄O₂)₂(H₂O)]⁻", "spin": "singlet", "shape": "square pyramidal", "donors": {"phenolic O of C₆H₄O₂": 4, "H₂O": 1}, "free_energy_kJ_per_mol": 0}, {"form": "[Ga(C₆H₄O₂)₂(H₂O)₂]⁻", "spin": "singlet", "shape": "octahedral", "donors": {"phenolic O of C₆H₄O₂": 4, "H₂O": 2}, "free_energy_kJ_per_mol": 4}]}, "its_clusters_with_outer_waters": [{"hydrogen_bonds_given_to_the_outer_waters": 2, "hydrogen_bonds_taken_from_them": 7, "ωB97M-V_charge_on_them_e": -0.2, "B3LYP-D4_bonds_to_the_centre_Å": {"phenolic O of C₆H₄O₂": [1.938, 1.938, 1.947, 1.952], "H₂O": [1.936]}, "ωB97M-V_chemical_potential_less_that_with_no_outer_waters_kJ_per_mol": -55.8}], "the_first_cluster's_B3LYP-D4_atoms_Å": "Ga 0.000 0.000 0.000; O 1.182 -1.096 1.075; C 0.549 -1.563 2.177; C 1.187 -2.289 3.183; C 0.458 -2.712 4.306; C -0.901 -2.409 4.417; C -1.552 -1.683 3.403; C -0.834 -1.260 2.281; O -1.370 -0.555 1.267; H 2.252 -2.513 3.085; H 0.961 -3.277 5.095; H -1.468 -2.735 5.292; H -2.616 -1.445 3.478; O 1.282 0.080 -1.470; C 0.664 0.361 -2.633; C 1.335 0.670 -3.818; C 0.599 0.948 -4.981; C -0.799 0.910 -4.960; C -1.481 0.600 -3.770; C -0.754 0.335 -2.611; O -1.324 0.054 -1.414; H 2.427 0.693 -3.824; H 1.126 1.192 -5.907; H -1.368 1.123 -5.868; H -2.573 0.576 -3.737; O 0.307 1.801 0.641; H -0.227 2.141 1.429; H 0.459 2.549 -0.035; O -3.193 3.908 -2.076; H -3.931 4.017 -2.694; H -3.356 3.033 -1.630; O 3.420 0.323 1.747; H 3.102 1.083 2.257; H 2.603 -0.191 1.529; O -3.580 1.504 -0.912; H -2.777 0.967 -1.117; H -3.616 1.494 0.070; O 0.771 3.709 -1.021; H 1.724 3.666 -1.284; H 0.253 3.714 -1.865; O -0.071 0.970 4.716; H -0.361 1.193 5.614; H -0.469 0.099 4.538; O 3.790 0.941 -0.948; H 2.894 0.611 -1.212; H 3.789 0.808 0.027; O -3.264 1.212 1.841; H -2.619 0.470 1.662; H -3.944 0.842 2.422; O 3.425 3.512 -1.681; H 3.976 4.094 -1.137; H 3.631 2.588 -1.370; O -0.749 3.835 -3.293; H -0.718 3.017 -3.817; H -1.659 3.847 -2.900; O -2.916 -2.181 -1.471; H -2.351 -1.374 -1.437; H -3.813 -1.851 -1.316; O -1.057 2.618 2.715; H -0.712 2.075 3.464; H -1.940 2.229 2.516; O 2.421 -2.477 -0.991; H 2.073 -2.248 -0.104; H 2.161 -1.674 -1.483"}], "run_times": ["a search by a learned potential (OrbMol-v2, with a cheap continuum), with single points by B3LYP-D4 in C-PCM water in PySCF, 3 runs (3 to 28 atoms): 18 to 703 s each on 8 vCPUs (AMD EPYC).", "relaxation of the likeliest forms by B3LYP-D4 in C-PCM water, in PySCF, 2 runs (28 atoms): 668 to 1,196 s each on 8 vCPUs (AMD EPYC, Intel Xeon).", "a search by a learned potential (OrbMol-v2, with a cheap continuum), with single points and forces by B3LYP-D4 in C-PCM water in PySCF, 2 runs (28 atoms): 786 to 888 s each on 8 vCPUs (AMD EPYC, Intel Xeon).", "relaxation of the likeliest forms by B3LYP-D4 in C-PCM water, in PySCF, 2 runs (3 to 12 atoms): 17 to 85 s each on 4 vCPUs (AMD EPYC).", "vibrations by B3LYP-D4 in C-PCM water, in PySCF, 2 runs (3 to 12 atoms): 5 to 221 s each on 4 vCPUs (AMD EPYC).", "def2-TZVPD single points in PySCF, in four functionals in SMD water, and in ωB97M-V also in C-PCM and a vacuum, 2 runs (3 to 12 atoms): 11 to 171 s each on 4 vCPUs (AMD EPYC).", "def2-TZVPD single points in PySCF, in four functionals in SMD water, and in ωB97M-V also in C-PCM and a vacuum, 9 runs (25 to 31 atoms): 470 to 1,437 s each on 8 vCPUs (AMD EPYC).", "vibrations by B3LYP-D4 in C-PCM water, in PySCF, 4 runs (25 to 28 atoms): 592 to 1,390 s each on 16 vCPUs (AMD EPYC, Intel Xeon).", "a search of outer waters by a learned potential (OrbMol-v2, with a cheap continuum), 6 runs (48 to 67 atoms): 1,015 to 1,844 s each on 32 vCPUs (AMD EPYC).", "relaxation with outer waters by B3LYP-D4 in C-PCM water, in PySCF, 4 runs (48 to 61 atoms): 545 to 1,096 s each on 16 vCPUs (AMD EPYC).", "vibrations with outer waters by B3LYP-D4 in C-PCM water, in PySCF, 13 runs (48 to 64 atoms): 985 to 4,244 s each on 32 vCPUs (AMD EPYC, Intel Xeon).", "def2-TZVPD single points in PySCF, in three functionals in SMD water (61 atoms): 1,162 s on 32 vCPUs (AMD EPYC).", "def2-TZVPD single points in PySCF, in three functionals in SMD water, 3 runs (48 atoms): 778 to 1,150 s each on 16 vCPUs (AMD EPYC, Intel Xeon).", "a search by a learned potential (OrbMol-v2, with a cheap continuum), with single points and forces by B3LYP-D4 in C-PCM water in PySCF (37 atoms): 1,669 s on 16 vCPUs (AMD EPYC).", "relaxation of the likeliest forms by B3LYP-D4 in C-PCM water, in PySCF (37 atoms): 957 s on 16 vCPUs (AMD EPYC).", "vibrations by B3LYP-D4 in C-PCM water, in PySCF (31 atoms): 1,114 s on 32 vCPUs (AMD EPYC).", "relaxation with outer waters by B3LYP-D4 in C-PCM water, in PySCF, 2 runs (64 to 67 atoms): 771 to 936 s each on 32 vCPUs (AMD EPYC).", "def2-TZVPD single points in PySCF, in three functionals in SMD water, 2 runs (64 to 67 atoms): 1,144 to 1,299 s each on 60 vCPUs (Intel Xeon)."]}